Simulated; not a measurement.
{"formula": "Tb2Cu(SO4)2(OH)4", "space_group": "P2_1/c", "property": "effective masses", "method": {"name": "r²SCAN without spin–orbit coupling or phonons, as the bare bands' conductivity masses, averaged over each edge's carriers at 300 K", "program": "Our DFT code and BoltzTraP2 26.3.1", "known_error": "We have no test on magnets or on bands as narrow as its electrons' and holes', whose masses depend strongly on the functional, and whose real carriers often hop as small polarons."}, "notes": ["A carrier's mass is the harmonic mean over directions.", "The distance to the next band is the least at one k-point, among the states within 0.1 eV of the edge.", "Real 4f levels, which are left out, can lie within the gap, and then take the place of a band edge.", "The moments are held in their order, which a real crystal may have lost at 300 K. Another order, even of nearly the same energy, can halve or double a heavy mass.", "Values are capped at 50 mₑ. A heavier mass is only rough, and the interpolation's noise can make it far too light.", "Coordinates of k are in the reciprocal axes of the conventional cell.", "The remaining notes are on the crystal's structure and ground state.", "Tb is calculated as trivalent, with its 4f electrons held in the core, so their moment and levels are left out. Its PAW file is pslibrary's, regenerated with an added f projector that was set by agreement with VASP.", "Tb's filled 4f level can really lie above the anions' bands, and narrow the gap greatly.", "r²SCAN can choose the wrong magnetic order, or give one to a crystal that really has none."], "caution": "Some of these results are doubtful; see the notes after them.", "structure": {"cell": {"a": 6.272, "b": 6.669, "c": 10.711, "beta": 98}, "sites": [["Tb", "4e", 0.0765, 0.0079, 0.3189], ["Cu", "2a", 0, 0, 0], ["H", "4e", 0.2501, 0.7134, 0.6231], ["H", "4e", 0.2736, 0.621, 0.3867], ["S", "4e", 0.3615, 0.1693, 0.6291], ["O", "4e", 0.1051, 0.6819, 0.6373], ["O", "4e", 0.1217, 0.6574, 0.373], ["O", "4e", 0.1961, 0.0574, 0.5402], ["O", "4e", 0.2501, 0.1934, 0.744], ["O", "4e", 0.4126, 0.1399, 0.0761], ["O", "4e", 0.4495, 0.5407, 0.8389]], "relaxed_in": "r²SCAN", "starting_structure": "a measured one from the Crystallography Open Database"}, "values": {"electron_mass_mₑ": 8.8, "electron_masses_by_direction_mₑ": {"along b": 3.6, "at 2° from c": 19, "at 2° from the normal to the bc plane": "over 50"}, "electron_density_of_states_mass_mₑ": 7.9, "effective_density_of_conduction_states_at_300_K_per_cm3": 5.5e+20, "conduction_bottom_at": "zone-boundary point k = (0, 0.5, 0.5)", "distance_to_the_next_conduction_band_of_its_spin_eV": 3.23, "hole_mass_mₑ": 11, "hole_masses_by_direction_mₑ": {"along b": 5.1, "along c": 12, "normal to the bc plane": "over 50"}, "hole_density_of_states_mass_mₑ": 7.7, "effective_density_of_valence_states_at_300_K_per_cm3": 5.4e+20, "valence_top_at": "zone-boundary point k = (0, 0, 0.5)", "distance_to_the_next_valence_band_of_its_spin_eV": 0.53}, "ground_state": {"method": "r²SCAN", "program": "our DFT code", "energy_above_hull_meV_per_atom": 0, "magnetic_order_without_4f_moments": "antiferromagnetic"}, "notes_on_the_results": {"notes": ["Electrons, whose edge lies at the zone-boundary point k = (0, 0.5, 0.5): 3.61 mₑ along b, 18.8 at 2° from c and 98 at 2° from the normal to the bc plane, with a harmonic mean of 8.81. Their density-of-states mass, with all bands and valleys, is 7.85 mₑ. At the edge's own wavevector, the next band of its spin lies 3.74 eV higher. Among the states within 0.1 eV of the edge, that vertical distance falls to about 3.23 eV.", "Holes, whose edge lies at the zone-boundary point k = (0, 0, 0.5): 5.09 mₑ along b, 12.5 along c and 130 normal to the bc plane, with a harmonic mean of 10.6. Their density-of-states mass, with all bands and valleys, is 7.70 mₑ. At the edge's own wavevector, the next band of its spin lies 0.63 eV lower. Among the states within 0.1 eV of the edge, that vertical distance falls to about 0.53 eV.", "The gap of these bands, 1.97 eV, is well under HSE06's, 4.44, but HSE06 can overstate the gaps of such compounds, so either may be the nearer.", "The remaining notes are on the crystal's structure and ground state.", "Without a U, the gap in r²SCAN of a compound with moments on an open d shell can be several times too narrow."]}, "run_times": {"this_property": ["Our DFT code, r²SCAN single point with band energies, 4 runs (42 atoms, 90 k-points, spin-polarised): from 58 s (bands at 61 k-points) to 2.2 min (bands at 320 k-points) on 16 vCPUs (AMD EPYC), summing to 7.5 min.", "BoltzTraP2, band interpolation and Boltzmann transport (42 atoms, 4 bands, 311 irreducible k-points): 4 s on 4 vCPUs (AMD EPYC).", "Together these used 2.0 vCPU-hours."]}}